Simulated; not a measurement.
{"formula": "La3Ni8Zn3", "space_group": "Immm", "property": "electric field gradients and quadrupole couplings", "method": {"name": "r²SCAN", "program": "our DFT code", "known_error": "In our tests on 74 crystals, 83 quadrupole couplings of various elements lay typically 10% from the measured ones, and within 25% four times in five, though small ones can be far off."}, "notes": ["The gradients are for atoms at rest. Vzz is the tensor's principal value of largest size. A coupling is the size of eQVzz/h, for the isotope's tabulated quadrupole moment Q (Stone, IAEA, INDC(NDS)-0833, 2021). A site's number counts its element's sites in the structure's order."], "caution": "Some of these results are doubtful; see the notes after them.", "structure": {"cell": {"a": 4.096, "b": 9.214, "c": 12.338}, "sites": [["La", "2a", 0, 0, 0], ["La", "4i", 0, 0, 0.2929], ["Ni", "8l", 0, 0.2745, 0.1054], ["Ni", "8l", 0, 0.2922, 0.3011], ["Zn", "2d", 0.5, 0, 0.5], ["Zn", "4h", 0, 0.2248, 0.5]], "relaxed_in": "r²SCAN", "starting_structure": "a calculated one from the Alexandria database"}, "values": {"sites": {"La1": {"Vzz_1e21_V_per_m2": -14.9, "asymmetry": 0.35, "Vzz_axis": "along b", "isotope": "139La", "quadrupole_coupling_size_MHz": 74.3, "highest_NQR_line_MHz": 15.7}, "La2": {"Vzz_1e21_V_per_m2": -8.86, "asymmetry": 0.64, "Vzz_axis": "along b (towards a neighbouring Ni)", "isotope": "139La", "quadrupole_coupling_size_MHz": 44.2, "highest_NQR_line_MHz": 9.06}, "Ni1": {"Vzz_1e21_V_per_m2": 4.83, "asymmetry": 0.08, "isotope": "61Ni", "quadrupole_coupling_size_MHz": 18.9, "highest_NQR_line_MHz": 9.48}, "Ni2": {"Vzz_1e21_V_per_m2": 4.62, "asymmetry": 0.02, "isotope": "61Ni", "quadrupole_coupling_size_MHz": 18.1, "highest_NQR_line_MHz": 9.05}, "Zn1": {"Vzz_1e21_V_per_m2": -7.32, "asymmetry": 0.75, "isotope": "67Zn", "quadrupole_coupling_size_MHz": 21.6, "highest_NQR_line_MHz": 5.95}, "Zn2": {"Vzz_1e21_V_per_m2": 9.1, "asymmetry": 0.23, "isotope": "67Zn", "quadrupole_coupling_size_MHz": 26.8, "highest_NQR_line_MHz": 7.97}}}, "ground_state": {"method": "r²SCAN", "program": "our DFT code", "energy_above_hull_meV_per_atom": 60, "magnetic_order": "none"}, "notes_on_the_results": {"notes": ["The gradient at Ni1 and Ni2 is less sure than the known error says. In our repeats of gradients over 0.3 × 10²¹ V/m² that passed our other checks, our DFT code's and VASP's sizes differed by over a quarter at 17 of 48 sites of Ni and 12 of 44 of Ir, against 4% of all others.", "At Ni1, Ni2, Zn1 and Zn2, a coarser mesh of k-points may change the gradient by up to a quarter, or by 0.04 × 10²¹ V/m² where it is small."]}, "run_times": {"this_property": ["Our DFT code, r²SCAN single point with electric field gradients, 2 runs (14 atoms): 21 s (384 k-points) and 38 s (864 k-points) on 16 vCPUs (Intel Xeon)."]}}